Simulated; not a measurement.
{"formula": "HfRhSn", "space_group": "P-62m", "property": "Bader charges", "method": {"name": "r²SCAN, with Bader's analysis of the density", "program": "our DFT code", "known_error": "In our tests on over 100 crystals, our DFT code's and VASP's mean charges of an element differed by 0.01 e in the median, and by about 0.3 e at most, in perchlorates, where our DFT code's match a calculation with all the electrons."}, "notes": ["Sites are numbered by element in the order of the structure's list, and are given only where an element's atoms differ by 0.05 e or more.", "A Bader charge is not an oxidation state: in a salt it's usually smaller, and in an alloy it also counts how the atoms share the space.", "Our own script averages the atoms' charges, and gives any maximum of the density on a bond between two like atoms of a non-metal or metalloid to those atoms.", "Electrons between the atoms, as in an electride, count as an atom's unless the density has a maximum there.", "The values leave out spin–orbit coupling.", "The remaining notes are on the crystal's structure and ground state.", "A real form can lie above another if it is made at high pressure or temperature. DFT can also misrank two forms, as r²SCAN puts rutile above anatase, and hcp Co above bcc."], "values": {"mean_charges_e": {"Hf": 1.66, "Rh": -1.56, "Sn": -0.11}, "charges_of_unlike_sites_e": {"Rh1": -1.34, "Rh2": -1.66}, "mean_basin_volumes_Å3": {"Hf": 14.4, "Rh": 21.5, "Sn": 20.2}}, "structure": {"cell": {"a": 7.345, "c": 3.597}, "sites": [["Hf", "3f", 0.3956, 0, 0], ["Rh", "1a", 0, 0, 0], ["Rh", "2d", "1/3", "2/3", 0.5], ["Sn", "3g", 0.7312, 0, 0.5]], "relaxed_in": "r²SCAN", "starting_structure": "a calculated one from the Materials Project"}, "ground_state": {"method": "r²SCAN", "program": "our DFT code", "energy_above_hull_meV_per_atom": 17, "magnetic_order": "none"}, "notes_on_the_results": {"notes": ["The remaining notes are on the crystal's structure and ground state.", "The crystal lies 17 meV per atom above another structure of this formula, one from the Materials Project in space group P-62c."]}, "run_times": {"this_property": ["Our DFT code, r²SCAN single point with Bader charges (9 atoms, 686 k-points): 42 s on 4 vCPUs (AMD EPYC)."]}}